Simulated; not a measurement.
{"material": "amorphous Mg₀.₆Ba₀.₄O₁ on Si", "family": "amorphous insulators on silicon, germanium and other cubic channels", "design": {"channel": "Si", "host": "Mg", "guest": "Ba", "share": 0.4, "nitrogen": 0}, "what": "one cell of amorphous Mg₀.₆Ba₀.₄O₁", "formula": "Ba22Mg33O55", "method": "Quenched from the melt with the learned potential PET-MAD, which also gave the vibrations, and relaxed with its cell in r²SCAN (our DFT code). The gap with vibrations is from one snapshot, so its difference from the gap at rest is noisy. A gap is at Γ. It passes over one filled level for every 20 anions, and up to as many empty ones that are spread over fewer than ten atoms. The optical permittivity is from r²SCAN in VASP.", "check_against_measurements": {"summary": "This method failed its check, against internal photoemission from one group on 12 channels and photoemission from seven groups on silicon. Between channels, a change in the insulator's conduction edge over the channel's valence edge was 0.68 eV off (root mean square), where 0.5 was allowed and predicting no change gives 0.70. A change of insulator was 0.69 eV off for electrons, against 0.64, and 0.87 for holes, against 0.92. Without silica, both were about twice as far off as predicting no change. Against internal photoemission, the conduction edges of insulators other than silica lay 0.5 eV too low on silicon, on average, and 0.5 eV too high on germanium. Barriers for holes were 0.7 eV too high on average, and Al₂O₃'s and HfO₂'s on silicon 0.9 to 2.3 eV too high. Nine of the alloy channels weren't compared, SiGe among them. The channel's gap, which the barrier for electrons subtracts, is unchecked, as are the density, the permittivity and the bonds.", "properties": {}}, "caveats": ["By our own rule, a cell is partly crystallised if its cations' strongest Bragg peak is over half a perfect crystal's. Glassy ones have 0.15 to 0.4 of it, and some lie between.", "The hybrid's gaps of these glasses can miss those of real films by about 2 eV either way. Silica's is 9.9 eV against a measured 8.9 (Afanas'ev and Stesmans, 2000)."], "quench_ps": 13.8, "partly_crystallised": false, "density_g_cm3": 4.221, "optical_permittivity_zz": 3.255, "gap_ev": {"r2scan": 3.023, "hse06": 3.929, "dielectric_dependent_pbe0": 5.144, "dielectric_dependent_pbe0_with_vibrations": 5.071}, "cations": {"Ba": {"anions_around": 5.318, "median_bond_angstrom": 2.692}, "Mg": {"anions_around": 4.091, "median_bond_angstrom": 1.987}}, "largest_force_left_ev_angstrom": 0.039, "structure_from_learned_potential": {"lattice_angstrom": [[12.295, 0.0, 0.0], [0.0, 12.295, 0.0], [0.0, 0.0, 12.295]], "sites_fractional": [["Mg", 0.3338, 0.091, 0.8498], ["O", 0.5931, 0.6527, 0.4562], ["O", 0.219, 0.3717, 0.7962], ["Mg", 0.4983, 0.3552, 0.5648], ["O", 0.8734, 0.7319, 0.4528], ["Ba", 0.6297, 0.8846, 0.4214], ["O", 0.008, 0.7004, 0.6582], ["O", 0.7598, 0.5203, 0.1437], ["O", 0.6845, 0.3692, 0.8832], ["Mg", 0.1554, 0.8612, 0.9724], ["O", 0.8163, 0.2537, 0.4155], ["Ba", 0.7002, 0.6977, 0.0868], ["O", 0.2466, 0.9731, 0.9143], ["Mg", 0.9637, 0.6225, 0.5203], ["Ba", 0.7873, 0.2082, 0.2174], ["Mg", 0.0055, 0.2737, 0.0837], ["Ba", 0.6242, 0.9783, 0.0447], ["Mg", 0.4007, 0.117, 0.6004], ["Ba", 0.5704, 0.6649, 0.8344], ["Ba", 0.4937, 0.426, 0.2435], ["Ba", 0.1295, 0.9243, 0.7206], ["O", 0.9035, 0.7255, 0.9412], ["O", 0.3375, 0.3873, 0.5886], ["Ba", 0.0978, 0.2015, 0.8548], ["O", 0.4927, 0.9911, 0.5743], ["O", 0.0404, 0.0817, 0.636], ["O", 0.3525, 0.4193, 0.0972], ["O", 0.6489, 0.8479, 0.2131], ["O", 0.9542, 0.9612, 0.2678], ["O", 0.3155, 0.2112, 0.9493], ["O", 0.004, 0.2342, 0.2376], ["Ba", 0.417, 0.7987, 0.6074], ["Mg", 0.9466, 0.812, 0.0755], ["O", 0.2791, 0.5548, 0.9021], ["O", 0.6239, 0.3076, 0.1325], ["O", 0.391, 0.7792, 0.8183], ["Mg", 0.8974, 0.0863, 0.7097], ["Mg", 0.1392, 0.4696, 0.8945], ["Mg", 0.6096, 0.5737, 0.5938], ["Mg", 0.5781, 0.3603, 0.7615], ["Mg", 0.3177, 0.3737, 0.9492], ["Mg", 0.3969, 0.8942, 0.9242], ["O", 0.8739, 0.7363, 0.1958], ["O", 0.9132, 0.4748, 0.525], ["O", 0.3506, 0.5716, 0.4048], ["Mg", 0.3446, 0.29, 0.7303], ["O", 0.9006, 0.2284, 0.7842], ["Ba", 0.1112, 0.4399, 0.6263], ["Mg", 0.8824, 0.0509, 0.9647], ["O", 0.7366, 0.1245, 0.9473], ["O", 0.8314, 0.9234, 0.0529], ["O", 0.1, 0.8285, 0.1084], ["O", 0.011, 0.1181, 0.0356], ["Mg", 0.2084, 0.4084, 0.1632], ["Ba", 0.3095, 0.6418, 0.0948], ["O", 0.1202, 0.3745, 0.0276], ["Mg", 0.2046, 0.5284, 0.3543], ["Ba", 0.65, 0.1729, 0.4813], ["Ba", 0.0423, 0.7718, 0.3067], ["O", 0.631, 0.4165, 0.6231], ["O", 0.4386, 0.3864, 0.833], ["O", 0.4967, 0.2307, 0.6742], ["Mg", 0.036, 0.071, 0.1911], ["Mg", 0.329, 0.302, 0.4374], ["O", 0.4187, 0.8746, 0.0803], ["Mg", 0.1333, 0.2335, 0.3325], ["O", 0.2216, 0.8399, 0.5556], ["O", 0.1536, 0.5555, 0.2052], ["O", 0.4665, 0.5802, 0.6671], ["Mg", 0.1612, 0.1643, 0.5779], ["Ba", 0.6293, 0.0261, 0.7545], ["O", 0.4873, 0.3033, 0.4196], ["O", 0.7337, 0.0316, 0.3235], ["Ba", 0.8243, 0.8048, 0.6384], ["O", 0.1117, 0.6032, 0.4634], ["O", 0.8686, 0.3328, 0.0329], ["Mg", 0.3537, 0.5452, 0.5566], ["Ba", 0.9212, 0.0672, 0.4435], ["Ba", 0.2862, 0.9624, 0.3966], ["Mg", 0.2624, 0.6869, 0.814], ["Ba", 0.7651, 0.5932, 0.3509], ["Ba", 0.5321, 0.2387, 0.9731], ["Ba", 0.8272, 0.4598, 0.7227], ["O", 0.2334, 0.3609, 0.32], ["O", 0.2516, 0.6075, 0.67], ["O", 0.2916, 0.1524, 0.4854], ["Mg", 0.7251, 0.3995, 0.0524], ["Ba", 0.9595, 0.5404, 0.0741], ["O", 0.0065, 0.5192, 0.836], ["O", 0.2753, 0.1407, 0.7097], ["Mg", 0.1556, 0.6998, 0.5821], ["O", 0.9047, 0.9674, 0.8234], ["O", 0.6664, 0.8455, 0.875], ["Mg", 0.8212, 0.8544, 0.9011], ["Mg", 0.4919, 0.8111, 0.2043], ["Ba", 0.2957, 0.071, 0.1011], ["Mg", 0.8052, 0.2605, 0.903], ["O", 0.4726, 0.0326, 0.8953], ["O", 0.4392, 0.828, 0.3539], ["Mg", 0.3487, 0.5007, 0.7631], ["Mg", 0.4655, 0.6676, 0.3607], ["O", 0.4955, 0.6497, 0.2023], ["O", 0.7121, 0.6424, 0.6933], ["Mg", 0.9362, 0.3382, 0.4537], ["Mg", 0.8068, 0.9114, 0.2258], ["Mg", 0.006, 0.6762, 0.8231], ["O", 0.0755, 0.2666, 0.4844], ["O", 0.1788, 0.0897, 0.2632], ["O", 0.7834, 0.0299, 0.606], ["O", 0.1349, 0.7605, 0.8589]]}, "structure_after_r2scan": {"lattice_angstrom": [[12.378, -0.048, -0.077], [-0.048, 12.426, -0.13], [-0.077, -0.13, 12.032]], "sites_fractional": [["Mg", 0.3319, 0.0903, 0.8492], ["O", 0.5982, 0.6483, 0.4542], ["O", 0.2157, 0.3646, 0.7929], ["Mg", 0.4953, 0.3531, 0.5601], ["O", 0.8765, 0.7237, 0.4535], ["Ba", 0.6335, 0.8898, 0.4287], ["O", 0.0158, 0.7069, 0.6604], ["O", 0.7474, 0.5167, 0.1465], ["O", 0.6847, 0.3641, 0.8799], ["Mg", 0.1575, 0.8677, 0.9802], ["O", 0.8159, 0.2605, 0.4153], ["Ba", 0.7061, 0.6963, 0.0926], ["O", 0.2445, 0.9768, 0.9163], ["Mg", 0.9685, 0.619, 0.5229], ["Ba", 0.7899, 0.2113, 0.2115], ["Mg", 0.0023, 0.2789, 0.0962], ["Ba", 0.62, 0.9791, 0.0439], ["Mg", 0.4023, 0.1142, 0.5992], ["Ba", 0.5745, 0.6656, 0.8378], ["Ba", 0.5015, 0.4297, 0.2421], ["Ba", 0.1189, 0.9164, 0.7235], ["O", 0.9025, 0.7302, 0.9349], ["O", 0.3387, 0.3886, 0.5861], ["Ba", 0.0966, 0.2006, 0.86], ["O", 0.4923, 0.9884, 0.577], ["O", 0.043, 0.0766, 0.638], ["O", 0.3531, 0.4228, 0.0997], ["O", 0.6517, 0.8503, 0.2151], ["O", 0.9434, 0.956, 0.2832], ["O", 0.3175, 0.2122, 0.9506], ["O", 0.9966, 0.3056, 0.2575], ["Ba", 0.4154, 0.7982, 0.612], ["Mg", 0.9446, 0.8101, 0.0752], ["O", 0.2782, 0.5477, 0.9018], ["O", 0.623, 0.3032, 0.1314], ["O", 0.3907, 0.7737, 0.8289], ["Mg", 0.8981, 0.0818, 0.7112], ["Mg", 0.1376, 0.4644, 0.8925], ["Mg", 0.6107, 0.5702, 0.5935], ["Mg", 0.5765, 0.3624, 0.7589], ["Mg", 0.3189, 0.3739, 0.9483], ["Mg", 0.392, 0.8971, 0.9285], ["O", 0.8931, 0.7109, 0.1859], ["O", 0.9183, 0.4724, 0.5125], ["O", 0.3529, 0.5773, 0.4017], ["Mg", 0.3436, 0.2885, 0.7283], ["O", 0.8993, 0.2266, 0.7808], ["Ba", 0.1139, 0.4333, 0.6171], ["Mg", 0.879, 0.0512, 0.9717], ["O", 0.7361, 0.1224, 0.949], ["O", 0.8303, 0.9227, 0.059], ["O", 0.0854, 0.8773, 0.1144], ["O", 0.9975, 0.1231, 0.0546], ["Mg", 0.2077, 0.41, 0.1616], ["Ba", 0.3165, 0.6356, 0.0939], ["O", 0.1192, 0.3682, 0.026], ["Mg", 0.2071, 0.5315, 0.3513], ["Ba", 0.6515, 0.1815, 0.4769], ["Ba", 0.034, 0.7699, 0.3182], ["O", 0.6298, 0.4136, 0.6166], ["O", 0.438, 0.3863, 0.8319], ["O", 0.4959, 0.2316, 0.6711], ["Mg", 0.0407, 0.0214, 0.1768], ["Mg", 0.3276, 0.2969, 0.432], ["O", 0.4138, 0.889, 0.0901], ["Mg", 0.1264, 0.2413, 0.3266], ["O", 0.2218, 0.84, 0.554], ["O", 0.1578, 0.5595, 0.1992], ["O", 0.4697, 0.5791, 0.6681], ["Mg", 0.1637, 0.1581, 0.5759], ["Ba", 0.6295, 0.0271, 0.7506], ["O", 0.4842, 0.3016, 0.4107], ["O", 0.7227, 0.0438, 0.319], ["Ba", 0.8252, 0.7976, 0.6408], ["O", 0.1135, 0.6026, 0.4615], ["O", 0.8658, 0.3328, 0.034], ["Mg", 0.3565, 0.5452, 0.5545], ["Ba", 0.9209, 0.0802, 0.4484], ["Ba", 0.285, 0.9581, 0.3927], ["Mg", 0.262, 0.6821, 0.8203], ["Ba", 0.7687, 0.5755, 0.3576], ["Ba", 0.5317, 0.235, 0.9661], ["Ba", 0.8303, 0.4448, 0.7118], ["O", 0.2335, 0.363, 0.3195], ["O", 0.2552, 0.6078, 0.6695], ["O", 0.2949, 0.1476, 0.4803], ["Mg", 0.7215, 0.3968, 0.0492], ["Ba", 0.9576, 0.5328, 0.0822], ["O", 0.008, 0.5171, 0.8297], ["O", 0.2771, 0.1394, 0.7069], ["Mg", 0.1606, 0.6984, 0.5815], ["O", 0.9081, 0.9692, 0.8287], ["O", 0.6669, 0.849, 0.8696], ["Mg", 0.8203, 0.8571, 0.9006], ["Mg", 0.4939, 0.816, 0.2063], ["Ba", 0.2997, 0.0854, 0.1104], ["Mg", 0.8045, 0.2569, 0.9017], ["O", 0.4702, 0.031, 0.8925], ["O", 0.443, 0.8281, 0.3603], ["Mg", 0.3508, 0.4992, 0.7612], ["Mg", 0.4707, 0.6693, 0.3594], ["O", 0.4997, 0.6562, 0.1963], ["O", 0.7167, 0.6352, 0.6956], ["Mg", 0.9471, 0.343, 0.4172], ["Mg", 0.7971, 0.9294, 0.2283], ["Mg", 0.0082, 0.6732, 0.8258], ["O", 0.0773, 0.2609, 0.4843], ["O", 0.1604, 0.0974, 0.2577], ["O", 0.7845, 0.0214, 0.6045], ["O", 0.1384, 0.7534, 0.8774]]}, "run_times": ["r²SCAN and HSE06 on the channel's crystal in our DFT code (8 atoms): 26 s on 16 vCPUs (Intel Xeon).", "melt, quench and vibrations of the glass with PET-MAD, 6 runs (110 atoms): 2,483 to 2,905 s each on 4 vCPUs (AMD EPYC).", "r²SCAN relaxation of the glass in our DFT code, 6 runs (110 atoms): 106 to 374 s each on 16 vCPUs (AMD EPYC, Intel Xeon).", "levels of the glass in our DFT code, once with HSE06 and twice with dielectric-dependent PBE0, 6 runs (110 atoms): 576 to 788 s each on 16 vCPUs (AMD EPYC, Intel Xeon).", "melt and quench of the insulator on the channel with PET-MAD, 10 runs (224 atoms): 533 to 1,401 s each on 16 vCPUs (AMD EPYC, Intel Xeon).", "r²SCAN relaxation of the stack in our DFT code, 10 runs (224 atoms): 156 to 349 s each on 16 vCPUs (AMD EPYC, Intel Xeon)."]}